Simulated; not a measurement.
{"formula": "Zn2GeSe4", "space_group": "I-4", "property": "spin–orbit splittings at the band edges", "method": {"name": "r²SCAN with spin–orbit coupling", "program": "dft", "known_error": "In our tests on 11 semiconductors with no atom heavier than tellurium, r²SCAN's split-off energies were typically 5% under the measured ones (in Carrier and Wei, arXiv:cond-mat/0403409), while its gaps are usually too narrow, and its spin splittings have had only one test against measurement (Sakano et al., arXiv:1205.3005)."}, "notes": ["The bands, and so the gap, were made self-consistent with spin–orbit coupling, with no atom moved.", "The remaining notes are on the crystal's structure and ground state.", "The gap in r²SCAN is typically 20 to 30% too narrow, by our tests."], "caution": "The crystal's structure or ground state is in some doubt; see the notes after the results.", "structure": {"cell": {"a": 5.485, "c": 11.12}, "sites": [["Zn", "2a", 0, 0, 0], ["Zn", "2c", 0, 0.5, 0.25], ["Ge", "2b", 0, 0, 0.5], ["Se", "8g", 0.2257, 0.2586, 0.631]], "relaxed_in": "r²SCAN", "starting_structure": "a calculated one from the Alexandria database"}, "values": {"r²SCAN_gap_without_the_coupling_eV": 1.49, "r²SCAN_gap_with_the_coupling_eV": 1.37, "valence_top_at": "Γ", "conduction_bottom_at": "Γ", "valence_split_off_energy_eV": 0.37, "valence_spin_splitting_meV": 0, "valence_spin_splitting_coefficient_α_eV_Å": 0.06, "conduction_spin_splitting_meV": 0, "conduction_spin_splitting_coefficient_α_eV_Å": 0.08}, "ground_state": {"method": "r²SCAN", "program": "dft", "energy_above_hull_meV_per_atom": 16, "magnetic_order": "none"}, "notes_on_the_results": {"notes": ["Without the coupling, the valence edge at Γ has three levels within 184 meV. With it, the second pair of levels there lies 97 meV lower than the first, and the third 454 meV lower. That fits one threefold level which the crystal field has split, with a split-off energy of 372 meV, though the levels' orbitals weren't examined.", "Without the coupling, the conduction edge isn't a threefold level that lies clear of the other bands, so it gets no split-off energy.", "Spins at the valence edge: the band's two branches lie within 1 meV of each other. Near Γ they part by 2αk, with a linear coefficient α of 0.06 eV Å across [0 0 1] and next to nothing along it. The two branches carry next to no spin.", "Spins at the conduction edge: the band's two branches lie within 1 meV of each other. Near Γ they part by 2αk, with a linear coefficient α of 0.08 eV Å across [0 0 1] and next to nothing along it. The spins turn the opposite way to k as k goes round the point, in Dresselhaus's pattern. Their component along any one axis makes up at most 50% of their squared length, with each direction of k weighted by its splitting squared. Rashba's pattern makes up 0% of the spins' squared length, with the same weights.", "The remaining notes are on the crystal's structure and ground state.", "Another structure of this formula, one from the Materials Project in space group I-42m, lies 6 meV per atom below the crystal."]}, "run_times": {"this_property": ["r²SCAN+SOC single point with band energies (7 atoms, 75 k-points, with a search for the band edges over many further k-points): 27 s on 16 vCPUs (AMD EPYC)."]}}